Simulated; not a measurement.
{"formula": "SrPdCuSb2", "space_group": "I-4m2", "property": "optical response and colour of a metal", "method": {"name": "r²SCAN", "program": "dft", "known_error": "In our tests on 21 metals, its reflectance near 633 nm missed the measured one by 4 percentage points in the median, but by 19 to 28 in copper, TiN and AuAl₂, and in an earlier test by 38 in VN."}, "notes": ["The spectrum is that of independent particles, without local fields or spin–orbit coupling. The free electrons' damping isn't calculated, but taken as 0.1 eV. The transitions between bands are smeared by 0.1 eV, and their lifetimes, which would smooth peaks and dips, are left out.", "r²SCAN puts the filled d bands of Cu too high, so any transitions from them begin too low, in a true metal by some tenths of an eV.", "The lowest plasmon is taken as the first energy at which ε₁ rises through zero with an ε₂ under 2, or under 5 if that zero is sharp. The strongest peak of energy loss can lie far higher. Over 8 eV ε₁ often grazes zero, so the plasmon can be many eV wide, and another zero could have counted. Its energy hasn't been tested against measurement."], "values": {"unscreened_plasma_energy_of_free_electrons_eV": 4.23, "least_unscreened_plasma_energy_over_polarisations_eV": 4.06, "polarisation_of_plasmon_and_onset": "none, as they are those of the mean ε", "lowest_plasmon_eV": 13.18, "interband_onset_eV": null, "reflectance_percent": {"450 nm": 51, "550 nm": 44, "633 nm": 45, "650 nm": 45}, "permittivity_at_633_nm": {"ε1": -0.62, "ε2": 13}, "dip_in_reflectance": {"wavelength_nm": 560, "reflectance_percent": 44}, "interband_ε2": {"0.5 eV": 22, "0.75 eV": 13, "1 eV": 9.2, "1.25 eV": 24, "1.5 eV": 20, "2 eV": 12, "3 eV": 12, "5 eV": 7.1}, "plasmonic_quality_−ε1/ε2_at_633_nm": 0.05, "colour_CIELAB": {"L*": 73, "a*": 2, "b*": -6, "C*": 6}, "sunlight_absorbed_by_an_opaque_piece_percent": 50, "daylight_through_a_10_nm_film_percent": 34, "width_of_hyperbolic_range_eV": 0.0, "absorption_of_a_small_sphere_in_water_um2_per_um3": {"400 to 700 nm": 17, "700 to 1350 nm": 8.7}, "mean_interband_ε2_from_800_to_2500_nm": 17}, "structure": {"cell": {"a": 4.558, "c": 11.207}, "sites": [["Sr", "2a", 0, 0, 0], ["Pd", "2c", 0, 0.5, 0.25], ["Cu", "2d", 0, 0.5, 0.75], ["Sb", "4e", 0, 0, 0.3707]], "relaxed_in": "r²SCAN", "starting_structure": "a calculated one from the Alexandria database"}, "ground_state": {"method": "r²SCAN", "program": "dft", "energy_above_hull_meV_per_atom": 37, "magnetic_order": "none"}, "notes_on_the_results": {"notes": ["A reflectance is a flat surface's at normal incidence, and the colour is that of its mirror reflection in daylight. They and ε are means over polarisations. The film is free-standing, and the sunlight is AM1.5G. The sphere is far smaller than the wavelength, and a value for a range is a mean over photon energy. The dip is the lowest clear local minimum from 390 to 750 nm, and its place is only rough.", "The crystal is so anisotropic that the film is calculated from the whole tensor of ε, and not from its mean. The film's value is the daylight that passes through flat grains which are much wider than the wavelength, averaged over all their orientations, for unpolarised light that falls face on. A single crystal 10 nm thick would pass 32 to 42%, depending on its orientation. A film whose grains are far smaller than its thickness would pass 34%, by Bruggeman's effective medium. We haven't tested either model of the grains against a measured film, and grains of a size between them can give a value outside both.", "The free electrons' plasma energy is 4.23 eV (4.3 across c and 4.1 along c). The mean ε₁ first rises through zero at 0.97 eV, but with an ε₂ of 11 that is too damped to count as a plasmon. The lowest zero that is sharp, or has little loss, is the plasmon at 13.18 eV.", "Up to 8 eV, the mean ε₂ of the transitions between bands has local peaks of 22 at 0.5 eV, 25 at 1.3 eV, 14 at 2.8 eV and 10 at 4.0 eV. It is already over 1 at 0.3 eV, the lowest energy that is looked at, so no onset is given. A clear window, in which it stays under 1 just above the plasmon, is looked for only where the plasmon lies under 5 eV.", "At 633 nm, by axis, ε is 5.8 + 8.7i across c and −13 + 22i along c. Depending on the polarisation, it reflects 33% across c and 69% along c, a contrast of 35 points by the unrounded values.", "Between 0.5 and 5 eV, a small sphere of it in water absorbs with its most prominent peak at 3.17 eV, where its cross-section for each volume is 42 μm² per μm³ and ε is −2.2 + 4.5i for the polarisation that absorbs most. By 5 eV that cross-section has risen further, to 67. The sphere's plasmon needs ε₁ near −3.5 and a small ε₂.", "From 1.36 eV to 3.02 eV, ε₁ is negative for one polarisation and positive for another, and that is the widest of several such stretches. But to count as hyperbolic it has to be larger in size than ε₂ in both, and no such range is 0.05 eV wide. Within that stretch it comes nearest at 2.55 eV, where ε is 10 + 12i across c and −8.5 + 10i along c."]}, "run_times": {"this_property": ["r²SCAN single point with independent-particle optics (5 atoms, 512 k-points, 83 bands, k·p interpolation between the k-points): 97 s on 4 vCPUs (Intel Xeon)."]}}